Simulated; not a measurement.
{"formula": "RbNaGe2As2", "space_group": "P3m1", "property": "effective masses", "method": {"name": "r²SCAN+rVV10 without spin–orbit coupling or phonons, as the bare bands' conductivity masses, averaged over each edge's carriers at 300 K", "program": "The DFT code and BoltzTraP2 26.3.1", "known_error": "In our tests against HSE06 with spin–orbit coupling, r²SCAN's mean masses were 8% off for the electrons of 12 semiconductors and 13% off for the holes of nine, which were mostly too light."}, "notes": ["A carrier's mass is the harmonic mean over directions.", "The distance to the next band is the least at one k-point, among the states within 0.1 eV of the edge.", "Coordinates of k are in the reciprocal axes of the conventional cell."], "caution": "The crystal's structure or ground state is in some doubt; see the notes after the results.", "structure": {"cell": {"a": 3.842, "c": 12.075}, "sites": [["Rb", "1a", 0, 0, 0], ["Na", "1b", "1/3", "2/3", 0.4987], ["Ge", "1c", "2/3", "1/3", 0.3148], ["Ge", "1c", "2/3", "1/3", 0.7727], ["As", "1a", 0, 0, 0.6724], ["As", "1b", "1/3", "2/3", 0.2147]], "relaxed_in": "r²SCAN+rVV10", "starting_structure": "a calculated one from the Open Quantum Materials Database"}, "values": {"electron_mass_mₑ": 0.28, "electron_masses_by_direction_mₑ": {"in the ab plane": 0.23, "along c": 0.48}, "electron_density_of_states_mass_mₑ": 1.0, "effective_density_of_conduction_states_at_300_K_per_cm3": 2.6e+19, "conduction_bottom_at": "near k = (0.35, 0, 0.06)", "distance_to_the_next_conduction_band_eV": 0.57, "hole_mass_mₑ": 0.32, "hole_masses_by_direction_mₑ": {"in the ab plane": 1.7, "along c": 0.12}, "hole_density_of_states_mass_mₑ": 1.1, "effective_density_of_valence_states_at_300_K_per_cm3": 3e+19, "valence_top_at": "near k = (0.03, 0.03, 0)", "distance_to_the_next_valence_band_eV": 0.81}, "ground_state": {"method": "r²SCAN+rVV10", "program": "dft", "energy_above_hull_meV_per_atom": 49, "magnetic_order": "none"}, "notes_on_the_results": {"notes": ["The remaining notes are on the crystal's structure and ground state.", "At its size, the gap in r²SCAN+rVV10 is typically 20 to 40% too narrow, by our tests, and can be under half the real one."]}, "run_times": {"this_property": ["r²SCAN+rVV10 single point with band energies, 2 runs (6 atoms, 192 k-points): 5 s (bands at 1 k-point) and 17 s (bands at 54 k-points) on 4 vCPUs (Intel Xeon).", "r²SCAN+rVV10 single point with band energies, 5 runs (6 atoms, 192 k-points): from 4 s (bands at 188 k-points) to 14 s (bands at 320 k-points) on 16 vCPUs, summing to 42 s.", "BoltzTraP2, band interpolation and Boltzmann transport (6 atoms, 2 bands, 712 irreducible k-points): 40 s on 4 vCPUs (AMD EPYC).", "Together these used 15 vCPU-minutes."]}}